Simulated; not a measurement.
{"material": "amorphous Ti₀.₆Er₀.₄O₁.₈ on GaN", "family": "amorphous insulators on GaN and silicon carbide", "design": {"channel": "GaN", "host": "Ti", "guest": "Er", "share": 0.4, "nitrogen": 0}, "what": "one periodic stack of amorphous Ti₀.₆Er₀.₄O₁.₈ and GaN(0001), with two interfaces", "formula": "Er16Ga120Ti24H18N120O81", "method": "Quenched from the melt with the learned potential PET-MAD, and partly relaxed in r²SCAN (our DFT code) with the channel's inner planes held. The barriers use this stack's line-up, HSE06 edges for the channel, and dielectric-dependent PBE0 edges for the vibrating glass. The channel is two mirrored halves, whose backs are capped with hydrogen and face each other across a gap.", "check_against_measurements": {"summary": "Barriers for holes were compared with 18 photoemission values from three groups, mostly of simple oxides on GaN. A change of insulator within one group's values was 0.63 eV off, against 1.03 eV for predicting no change, but among the metal oxides alone it was hardly better than predicting no change. Barriers for electrons failed the same check (1.6 eV off, no better than no change), and oxynitrides, the interface's own dipole and the other properties are unchecked.", "properties": {"barrier for holes": {"bar": "missed, with an error in a change of 0.63 eV, where 0.5 was allowed and predicting no change gives 1.03", "least_change_taken_as_resolved": "0.65 eV"}}, "failed": {"barrier for electrons": "an error in a change of 1.63 eV, against a bar of 0.50 and 1.60 for predicting no change"}}, "caveats": ["The learned potential treated Er as Y. DFT has Er with its 4f shell in the core, so the edges leave out any 4f levels.", "The hybrid's gaps of these glasses can miss those of real films by about 2 eV either way. Silica's is 9.9 eV against a measured 8.9 (Afanas'ev and Stesmans, 2000), and MgO's barriers on GaN are 2.3 eV for holes and 0.1 for electrons, against a measured 1.2 and 2.8 (Supardan and colleagues, 2019)."], "caution": "Some of these results are doubtful; see the notes after them.", "against_photoemission": "This very pair wasn't compared. In the check's TiO₂ on GaN, the insulator's conduction edge over the channel's valence edge is 0.53 eV above one group's measured value, and the barrier for holes is 0.34 eV above one group's measured value. This design may miss by another amount.", "quench_ps": 13.8, "barriers_ev": {"electrons": 1.167, "holes": 0.798}, "r2scan_gap_at_one_k_point_ev": 2.386, "largest_force_left_ev_angstrom": 0.209, "structure_from_learned_potential": {"lattice_angstrom": [[9.567, 5.524, 0.0], [-9.567, 5.524, 0.0], [0.0, 0.0, 46.841]], "sites_fractional": [["Ga", 0.9965, 0.5005, 0.599], ["Ga", 0.1589, 0.8322, 0.5998], ["Ga", 0.9993, 0.004, 0.5991], ["Ga", 0.164, 0.3314, 0.6006], ["Ga", 0.3353, 0.6707, 0.5999], ["Ga", 0.3308, 0.1688, 0.5985], ["Ga", 0.5018, 0.5055, 0.6005], ["Ga", 0.6667, 0.8367, 0.5985], ["Ga", 0.4982, 0.0006, 0.5913], ["Ga", 0.6672, 0.3361, 0.5992], ["Ga", 0.8319, 0.6714, 0.5989], ["Ga", 0.8332, 0.1671, 0.5994], ["N", 0.166, 0.6683, 0.5865], ["N", 0.3292, 0.9979, 0.5852], ["N", 0.1665, 0.1696, 0.5845], ["N", 0.3328, 0.5015, 0.5867], ["N", 0.4981, 0.8339, 0.584], ["N", 0.5001, 0.3363, 0.5864], ["N", 0.6655, 0.6703, 0.5849], ["N", 0.8321, 0.0022, 0.5851], ["N", 0.666, 0.1674, 0.5848], ["N", 0.8323, 0.5038, 0.5851], ["N", 0.9973, 0.8367, 0.5847], ["N", 0.9985, 0.335, 0.5852], ["Ga", 0.1666, 0.6669, 0.5443], ["Ga", 0.3306, 0.9994, 0.5429], ["Ga", 0.1661, 0.1674, 0.5435], ["Ga", 0.3331, 0.4995, 0.5446], ["Ga", 0.4997, 0.8314, 0.5425], ["Ga", 0.5002, 0.3343, 0.5442], ["Ga", 0.6666, 0.6668, 0.5437], ["Ga", 0.8336, 0.0004, 0.5437], ["Ga", 0.6689, 0.1686, 0.5428], ["Ga", 0.8338, 0.5011, 0.5437], ["Ga", 0.9992, 0.8338, 0.5436], ["Ga", 0.0005, 0.3338, 0.5439], ["N", 0.0, 0.5, 0.5299], ["N", 0.1667, 0.8333, 0.5299], ["N", 0.0, 0.0, 0.5299], ["N", 0.1667, 0.3333, 0.5299], ["N", 0.3333, 0.6667, 0.5299], ["N", 0.3333, 0.1667, 0.5299], ["N", 0.5, 0.5, 0.5299], ["N", 0.6667, 0.8333, 0.5299], ["N", 0.5, 0.0, 0.5299], ["N", 0.6667, 0.3333, 0.5299], ["N", 0.8333, 0.6667, 0.5299], ["N", 0.8333, 0.1667, 0.5299], ["Ga", 0.0, 0.5, 0.4881], ["Ga", 0.1667, 0.8333, 0.4881], ["Ga", 0.0, 0.0, 0.4881], ["Ga", 0.1667, 0.3333, 0.4881], ["Ga", 0.3333, 0.6667, 0.4881], ["Ga", 0.3333, 0.1667, 0.4881], ["Ga", 0.5, 0.5, 0.4881], ["Ga", 0.6667, 0.8333, 0.4881], ["Ga", 0.5, 0.0, 0.4881], ["Ga", 0.6667, 0.3333, 0.4881], ["Ga", 0.8333, 0.6667, 0.4881], ["Ga", 0.8333, 0.1667, 0.4881], ["N", 0.1667, 0.6667, 0.4744], ["N", 0.3333, 1.0, 0.4744], ["N", 0.1667, 0.1667, 0.4744], ["N", 0.3333, 0.5, 0.4744], ["N", 0.5, 0.8333, 0.4744], ["N", 0.5, 0.3333, 0.4744], ["N", 0.6667, 0.6667, 0.4744], ["N", 0.8333, 1.0, 0.4744], ["N", 0.6667, 0.1667, 0.4744], ["N", 0.8333, 0.5, 0.4744], ["N", 0.0, 0.8333, 0.4744], ["N", 1.0, 0.3333, 0.4744], ["Ga", 0.1667, 0.6667, 0.4327], ["Ga", 0.3333, 1.0, 0.4327], ["Ga", 0.1667, 0.1667, 0.4327], ["Ga", 0.3333, 0.5, 0.4327], ["Ga", 0.5, 0.8333, 0.4327], ["Ga", 0.5, 0.3333, 0.4327], ["Ga", 0.6667, 0.6667, 0.4327], ["Ga", 0.8333, 1.0, 0.4327], ["Ga", 0.6667, 0.1667, 0.4327], ["Ga", 0.8333, 0.5, 0.4327], ["Ga", 0.0, 0.8333, 0.4327], ["Ga", 1.0, 0.3333, 0.4327], ["N", 0.0, 0.5, 0.419], ["N", 0.1667, 0.8333, 0.419], ["N", 0.0, 0.0, 0.419], ["N", 0.1667, 0.3333, 0.419], ["N", 0.3333, 0.6667, 0.419], ["N", 0.3333, 0.1667, 0.419], ["N", 0.5, 0.5, 0.419], ["N", 0.6667, 0.8333, 0.419], ["N", 0.5, 0.0, 0.419], ["N", 0.6667, 0.3333, 0.419], ["N", 0.8333, 0.6667, 0.419], ["N", 0.8333, 0.1667, 0.419], ["Ga", 0.0, 0.5, 0.3772], ["Ga", 0.1667, 0.8333, 0.3772], ["Ga", 0.0, 0.0, 0.3772], ["Ga", 0.1667, 0.3333, 0.3772], ["Ga", 0.3333, 0.6667, 0.3772], ["Ga", 0.3333, 0.1667, 0.3772], ["Ga", 0.5, 0.5, 0.3772], ["Ga", 0.6667, 0.8333, 0.3772], ["Ga", 0.5, 0.0, 0.3772], ["Ga", 0.6667, 0.3333, 0.3772], ["Ga", 0.8333, 0.6667, 0.3772], ["Ga", 0.8333, 0.1667, 0.3772], ["N", 0.1667, 0.6667, 0.3635], ["N", 0.3333, 1.0, 0.3635], ["N", 0.1667, 0.1667, 0.3635], ["N", 0.3333, 0.5, 0.3635], ["N", 0.5, 0.8333, 0.3635], ["N", 0.5, 0.3333, 0.3635], ["N", 0.6667, 0.6667, 0.3635], ["N", 0.8333, 1.0, 0.3635], ["N", 0.6667, 0.1667, 0.3635], ["N", 0.8333, 0.5, 0.3635], ["N", 0.0, 0.8333, 0.3635], ["N", 1.0, 0.3333, 0.3635], ["H", 0.3333, 1.0, 0.3418], ["H", 0.1667, 0.1667, 0.3418], ["H", 0.3333, 0.5, 0.3418], ["H", 0.5, 0.8333, 0.3418], ["H", 0.6667, 0.6667, 0.3418], ["H", 0.6667, 0.1667, 0.3418], ["H", 0.8333, 0.5, 0.3418], ["H", 0.0, 0.8333, 0.3418], ["H", 1.0, 0.3333, 0.3418], ["Ga", 0.9993, 0.5007, 0.9997], ["Ga", 0.164, 0.8306, 0.9988], ["Ga", 0.0063, 0.0048, 0.9966], ["Ga", 0.1628, 0.3335, 0.0036], ["Ga", 0.3328, 0.6683, 0.004], ["Ga", 0.3354, 0.1652, 0.0029], ["Ga", 0.4975, 0.5005, 0.001], ["Ga", 0.6607, 0.828, 0.9985], ["Ga", 0.4975, 0.0023, 0.0008], ["Ga", 0.6665, 0.335, 0.9991], ["Ga", 0.835, 0.6749, 0.9989], ["Ga", 0.8272, 0.162, 0.0013], ["N", 0.1625, 0.665, 0.0144], ["N", 0.329, 0.9951, 0.0143], ["N", 0.1681, 0.1677, 0.0142], ["N", 0.3312, 0.4986, 0.0152], ["N", 0.5013, 0.838, 0.0145], ["N", 0.5021, 0.336, 0.0142], ["N", 0.6649, 0.6668, 0.0138], ["N", 0.8331, 0.9961, 0.0115], ["N", 0.6655, 0.1696, 0.0141], ["N", 0.833, 0.5034, 0.012], ["N", 0.0017, 0.8382, 0.0131], ["N", 0.9932, 0.3317, 0.0144], ["Ga", 0.1654, 0.6667, 0.0558], ["Ga", 0.3324, 0.9982, 0.0557], ["Ga", 0.166, 0.1655, 0.0557], ["Ga", 0.3337, 0.4996, 0.0564], ["Ga", 0.5015, 0.8348, 0.0558], ["Ga", 0.5011, 0.3342, 0.0557], ["Ga", 0.667, 0.6672, 0.0552], ["Ga", 0.8339, 0.9986, 0.0544], ["Ga", 0.6666, 0.1675, 0.0556], ["Ga", 0.8333, 0.5007, 0.0546], ["Ga", 0.0005, 0.8345, 0.0546], ["Ga", 0.9986, 0.3335, 0.0559], ["N", 0.0, 0.5, 0.0691], ["N", 0.1667, 0.8333, 0.0691], ["N", 0.0, 0.0, 0.0691], ["N", 0.1667, 0.3333, 0.0691], ["N", 0.3333, 0.6667, 0.0691], ["N", 0.3333, 0.1667, 0.0691], ["N", 0.5, 0.5, 0.0691], ["N", 0.6667, 0.8333, 0.0691], ["N", 0.5, 0.0, 0.0691], ["N", 0.6667, 0.3333, 0.0691], ["N", 0.8333, 0.6667, 0.0691], ["N", 0.8333, 0.1667, 0.0691], ["Ga", 0.0, 0.5, 0.1109], ["Ga", 0.1667, 0.8333, 0.1109], ["Ga", 0.0, 0.0, 0.1109], ["Ga", 0.1667, 0.3333, 0.1109], ["Ga", 0.3333, 0.6667, 0.1109], ["Ga", 0.3333, 0.1667, 0.1109], ["Ga", 0.5, 0.5, 0.1109], ["Ga", 0.6667, 0.8333, 0.1109], ["Ga", 0.5, 0.0, 0.1109], ["Ga", 0.6667, 0.3333, 0.1109], ["Ga", 0.8333, 0.6667, 0.1109], ["Ga", 0.8333, 0.1667, 0.1109], ["N", 0.1667, 0.6667, 0.1246], ["N", 0.3333, 1.0, 0.1246], ["N", 0.1667, 0.1667, 0.1246], ["N", 0.3333, 0.5, 0.1246], ["N", 0.5, 0.8333, 0.1246], ["N", 0.5, 0.3333, 0.1246], ["N", 0.6667, 0.6667, 0.1246], ["N", 0.8333, 1.0, 0.1246], ["N", 0.6667, 0.1667, 0.1246], ["N", 0.8333, 0.5, 0.1246], ["N", 0.0, 0.8333, 0.1246], ["N", 1.0, 0.3333, 0.1246], ["Ga", 0.1667, 0.6667, 0.1663], ["Ga", 0.3333, 1.0, 0.1663], ["Ga", 0.1667, 0.1667, 0.1663], ["Ga", 0.3333, 0.5, 0.1663], ["Ga", 0.5, 0.8333, 0.1663], ["Ga", 0.5, 0.3333, 0.1663], ["Ga", 0.6667, 0.6667, 0.1663], ["Ga", 0.8333, 1.0, 0.1663], ["Ga", 0.6667, 0.1667, 0.1663], ["Ga", 0.8333, 0.5, 0.1663], ["Ga", 0.0, 0.8333, 0.1663], ["Ga", 1.0, 0.3333, 0.1663], ["N", 0.0, 0.5, 0.18], ["N", 0.1667, 0.8333, 0.18], ["N", 0.0, 0.0, 0.18], ["N", 0.1667, 0.3333, 0.18], ["N", 0.3333, 0.6667, 0.18], ["N", 0.3333, 0.1667, 0.18], ["N", 0.5, 0.5, 0.18], ["N", 0.6667, 0.8333, 0.18], ["N", 0.5, 0.0, 0.18], ["N", 0.6667, 0.3333, 0.18], ["N", 0.8333, 0.6667, 0.18], ["N", 0.8333, 0.1667, 0.18], ["Ga", 0.0, 0.5, 0.2218], ["Ga", 0.1667, 0.8333, 0.2218], ["Ga", 0.0, 0.0, 0.2218], ["Ga", 0.1667, 0.3333, 0.2218], ["Ga", 0.3333, 0.6667, 0.2218], ["Ga", 0.3333, 0.1667, 0.2218], ["Ga", 0.5, 0.5, 0.2218], ["Ga", 0.6667, 0.8333, 0.2218], ["Ga", 0.5, 0.0, 0.2218], ["Ga", 0.6667, 0.3333, 0.2218], ["Ga", 0.8333, 0.6667, 0.2218], ["Ga", 0.8333, 0.1667, 0.2218], ["N", 0.1667, 0.6667, 0.2355], ["N", 0.3333, 1.0, 0.2355], ["N", 0.1667, 0.1667, 0.2355], ["N", 0.3333, 0.5, 0.2355], ["N", 0.5, 0.8333, 0.2355], ["N", 0.5, 0.3333, 0.2355], ["N", 0.6667, 0.6667, 0.2355], ["N", 0.8333, 1.0, 0.2355], ["N", 0.6667, 0.1667, 0.2355], ["N", 0.8333, 0.5, 0.2355], ["N", 0.0, 0.8333, 0.2355], ["N", 1.0, 0.3333, 0.2355], ["H", 0.3333, 1.0, 0.2572], ["H", 0.1667, 0.1667, 0.2572], ["H", 0.3333, 0.5, 0.2572], ["H", 0.5, 0.8333, 0.2572], ["H", 0.6667, 0.6667, 0.2572], ["H", 0.6667, 0.1667, 0.2572], ["H", 0.8333, 0.5, 0.2572], ["H", 0.0, 0.8333, 0.2572], ["H", 1.0, 0.3333, 0.2572], ["Er", 0.91, 0.0615, 0.78], ["Ti", 0.3076, 0.3037, 0.7718], ["O", 0.2763, 0.2885, 0.81], ["O", 0.2576, 0.9172, 0.741], ["O", 0.6505, 0.7329, 0.687], ["O", 0.0526, 0.0276, 0.9581], ["O", 0.9056, 0.2563, 0.8015], ["O", 0.4666, 0.2709, 0.779], ["O", 0.1275, 0.3097, 0.9645], ["O", 0.9848, 0.8315, 0.686], ["O", 0.0144, 0.9884, 0.8782], ["Ti", 0.4535, 0.6392, 0.9403], ["O", 0.9068, 0.4314, 0.7581], ["Ti", 0.4485, 0.4097, 0.8816], ["O", 0.1196, 0.8319, 0.6382], ["O", 0.6157, 0.8063, 0.9597], ["Ti", 0.0252, 0.3874, 0.7767], ["O", 0.0105, 0.0287, 0.6376], ["O", 0.8357, 0.03, 0.6886], ["O", 0.3637, 0.1711, 0.9639], ["O", 0.1041, 0.5456, 0.8895], ["O", 0.836, 0.6989, 0.9602], ["Er", 0.2317, 0.7857, 0.7801], ["O", 0.3527, 0.6899, 0.6392], ["O", 0.7854, 0.0428, 0.848], ["Ti", 0.597, 0.9591, 0.8269], ["O", 0.2166, 0.2695, 0.8936], ["Er", 0.6818, 0.5318, 0.9335], ["Ti", 0.8414, 0.3314, 0.6569], ["O", 0.9894, 0.289, 0.9094], ["Ti", 0.5412, 0.8718, 0.7655], ["Ti", 0.9981, 0.1605, 0.6653], ["Ti", 0.871, 0.9316, 0.8509], ["O", 0.1545, 0.7875, 0.8996], ["O", 0.6916, 0.9469, 0.7949], ["Ti", 0.8514, 0.5576, 0.7685], ["O", 0.9447, 0.7244, 0.8531], ["O", 0.7215, 0.902, 0.8987], ["Er", 0.2772, 0.4748, 0.8227], ["Ti", 0.9958, 0.634, 0.8806], ["O", 0.0083, 0.7148, 0.7697], ["O", 0.4419, 0.7854, 0.9148], ["O", 0.1019, 0.2796, 0.7655], ["O", 0.7733, 0.0487, 0.7413], ["O", 0.7669, 0.533, 0.8047], ["O", 0.8024, 0.5506, 0.6824], ["Er", 0.6424, 0.9823, 0.9332], ["O", 0.3633, 0.745, 0.7492], ["O", 0.2694, 0.1629, 0.7448], ["O", 0.7571, 0.3092, 0.6923], ["O", 0.0069, 0.4809, 0.9591], ["Ti", 0.6669, 0.4074, 0.7101], ["O", 0.5346, 0.5393, 0.6392], ["Er", 0.1765, 0.5092, 0.6652], ["O", 0.9888, 0.4986, 0.6392], ["Ti", 0.7862, 0.9145, 0.7195], ["Ti", 0.5877, 0.7608, 0.881], ["O", 0.6387, 0.8515, 0.6363], ["O", 0.3911, 0.4838, 0.7646], ["O", 0.6028, 0.1251, 0.832], ["Ti", 0.9803, 0.3098, 0.9464], ["O", 0.8252, 0.676, 0.6381], ["O", 0.8851, 0.6223, 0.9092], ["O", 0.8564, 0.4666, 0.857], ["Ti", 0.9822, 0.6951, 0.6669], ["O", 0.1517, 0.8021, 0.9599], ["O", 0.1497, 0.327, 0.6392], ["O", 0.3654, 0.631, 0.6926], ["O", 0.5484, 0.229, 0.7258], ["O", 0.6988, 0.3242, 0.6367], ["O", 0.8203, 0.1601, 0.9605], ["O", 0.6558, 0.3359, 0.9581], ["O", 0.279, 0.5012, 0.9223], ["O", 0.3634, 0.5161, 0.8664], ["O", 0.5205, 0.9161, 0.686], ["O", 0.1241, 0.1261, 0.6847], ["Er", 0.6588, 0.1092, 0.7122], ["O", 0.6224, 0.7862, 0.7421], ["Er", 0.0286, 0.8542, 0.9316], ["O", 0.4987, 0.8463, 0.8591], ["O", 0.2473, 0.0555, 0.9118], ["Er", 0.8615, 0.2691, 0.8454], ["Er", 0.1202, 0.982, 0.7206], ["O", 0.3347, 0.6616, 0.9654], ["Ti", 0.1695, 0.4151, 0.8874], ["O", 0.2628, 0.9769, 0.6863], ["Er", 0.3056, 0.8125, 0.7063], ["Ti", 0.4065, 0.1091, 0.756], ["Ti", 0.505, 0.1834, 0.94], ["Er", 0.2435, 0.2361, 0.9381], ["O", 0.5602, 0.6131, 0.9078], ["O", 0.8425, 0.1804, 0.6387], ["O", 0.4412, 0.8349, 0.802], ["Ti", 0.172, 0.0137, 0.658], ["O", 0.9958, 0.316, 0.6811], ["O", 0.3717, 0.2563, 0.8596], ["O", 0.5437, 0.0986, 0.9092], ["O", 0.5133, 0.0403, 0.9621], ["O", 0.3346, 0.0114, 0.7911], ["O", 0.6108, 0.4773, 0.8619], ["Ti", 0.2073, 0.0928, 0.8768], ["Er", 0.1898, 0.6557, 0.933], ["Ti", 0.6724, 0.6, 0.6652], ["O", 0.7229, 0.5298, 0.7403], ["O", 0.9525, 0.9707, 0.8179], ["Ti", 0.517, 0.7746, 0.6645], ["O", 0.9256, 0.9347, 0.7425], ["O", 0.1523, 0.5419, 0.7963], ["Ti", 0.7788, 0.572, 0.8419], ["O", 0.4814, 0.3328, 0.9163], ["O", 0.3121, 0.1342, 0.6364], ["O", 0.1095, 0.6578, 0.6858], ["O", 0.0934, 0.3629, 0.8505], ["O", 0.7029, 0.7518, 0.8523], ["Er", 0.4847, 0.5864, 0.7236], ["O", 0.547, 0.4575, 0.6945], ["Er", 0.4274, 0.1745, 0.8222], ["O", 0.492, 0.5124, 0.9613], ["O", 0.2816, 0.003, 0.8547], ["O", 0.5289, 0.0209, 0.7523], ["Er", 0.3763, 0.9247, 0.8848]]}, "structure_after_r2scan": {"lattice_angstrom": [[9.567, 5.524, 0.0], [-9.567, 5.524, 0.0], [0.0, 0.0, 46.841]], "sites_fractional": [["Ga", 0.9972, 0.4986, 0.5988], ["Ga", 0.1592, 0.8301, 0.5995], ["Ga", 0.0004, 0.0023, 0.5991], ["Ga", 0.1652, 0.3297, 0.6004], ["Ga", 0.3353, 0.6685, 0.599], ["Ga", 0.3317, 0.1668, 0.5988], ["Ga", 0.5026, 0.5035, 0.6011], ["Ga", 0.6676, 0.8353, 0.598], ["Ga", 0.4988, 0.9992, 0.5918], ["Ga", 0.6686, 0.3345, 0.5993], ["Ga", 0.8319, 0.6687, 0.5994], ["Ga", 0.8343, 0.1658, 0.5993], ["N", 0.1661, 0.6665, 0.5861], ["N", 0.3296, 0.9963, 0.5852], ["N", 0.1676, 0.1676, 0.5845], ["N", 0.3343, 0.4997, 0.5865], ["N", 0.4989, 0.833, 0.5839], ["N", 0.501, 0.3349, 0.5867], ["N", 0.6658, 0.6679, 0.5852], ["N", 0.8335, 0.0013, 0.5851], ["N", 0.6669, 0.166, 0.5849], ["N", 0.8331, 0.5023, 0.5851], ["N", 0.9969, 0.8344, 0.5848], ["N", 0.9995, 0.3335, 0.5852], ["Ga", 0.1664, 0.6666, 0.5441], ["Ga", 0.3308, 0.9993, 0.543], ["Ga", 0.1663, 0.1672, 0.5436], ["Ga", 0.3334, 0.4991, 0.5446], ["Ga", 0.4998, 0.8316, 0.5425], ["Ga", 0.5003, 0.3343, 0.5444], ["Ga", 0.6667, 0.6662, 0.5439], ["Ga", 0.834, 0.0005, 0.5437], ["Ga", 0.6688, 0.1684, 0.5429], ["Ga", 0.8338, 0.501, 0.5438], ["Ga", 0.9989, 0.8335, 0.5437], ["Ga", 0.0007, 0.3337, 0.5439], ["N", 0.0, 0.5, 0.5299], ["N", 0.1667, 0.8333, 0.5299], ["N", 0.0, 0.0, 0.5299], ["N", 0.1667, 0.3333, 0.5299], ["N", 0.3333, 0.6667, 0.5299], ["N", 0.3333, 0.1667, 0.5299], ["N", 0.5, 0.5, 0.5299], ["N", 0.6667, 0.8333, 0.5299], ["N", 0.5, 0.0, 0.5299], ["N", 0.6667, 0.3333, 0.5299], ["N", 0.8333, 0.6667, 0.5299], ["N", 0.8333, 0.1667, 0.5299], ["Ga", 0.0, 0.5, 0.4881], ["Ga", 0.1667, 0.8333, 0.4881], ["Ga", 0.0, 0.0, 0.4881], ["Ga", 0.1667, 0.3333, 0.4881], ["Ga", 0.3333, 0.6667, 0.4881], ["Ga", 0.3333, 0.1667, 0.4881], ["Ga", 0.5, 0.5, 0.4881], ["Ga", 0.6667, 0.8333, 0.4881], ["Ga", 0.5, 0.0, 0.4881], ["Ga", 0.6667, 0.3333, 0.4881], ["Ga", 0.8333, 0.6667, 0.4881], ["Ga", 0.8333, 0.1667, 0.4881], ["N", 0.1667, 0.6667, 0.4744], ["N", 0.3333, 1.0, 0.4744], ["N", 0.1667, 0.1667, 0.4744], ["N", 0.3333, 0.5, 0.4744], ["N", 0.5, 0.8333, 0.4744], ["N", 0.5, 0.3333, 0.4744], ["N", 0.6667, 0.6667, 0.4744], ["N", 0.8333, 1.0, 0.4744], ["N", 0.6667, 0.1667, 0.4744], ["N", 0.8333, 0.5, 0.4744], ["N", 0.0, 0.8333, 0.4744], ["N", 1.0, 0.3333, 0.4744], ["Ga", 0.1667, 0.6667, 0.4327], ["Ga", 0.3333, 1.0, 0.4327], ["Ga", 0.1667, 0.1667, 0.4327], ["Ga", 0.3333, 0.5, 0.4327], ["Ga", 0.5, 0.8333, 0.4327], ["Ga", 0.5, 0.3333, 0.4327], ["Ga", 0.6667, 0.6667, 0.4327], ["Ga", 0.8333, 1.0, 0.4327], ["Ga", 0.6667, 0.1667, 0.4327], ["Ga", 0.8333, 0.5, 0.4327], ["Ga", 0.0, 0.8333, 0.4327], ["Ga", 1.0, 0.3333, 0.4327], ["N", 0.0, 0.5, 0.419], ["N", 0.1667, 0.8333, 0.419], ["N", 0.0, 0.0, 0.419], ["N", 0.1667, 0.3333, 0.419], ["N", 0.3333, 0.6667, 0.419], ["N", 0.3333, 0.1667, 0.419], ["N", 0.5, 0.5, 0.419], ["N", 0.6667, 0.8333, 0.419], ["N", 0.5, 0.0, 0.419], ["N", 0.6667, 0.3333, 0.419], ["N", 0.8333, 0.6667, 0.419], ["N", 0.8333, 0.1667, 0.419], ["Ga", 0.0, 0.5, 0.3772], ["Ga", 0.1667, 0.8333, 0.3772], ["Ga", 0.0, 0.0, 0.3772], ["Ga", 0.1667, 0.3333, 0.3772], ["Ga", 0.3333, 0.6667, 0.3772], ["Ga", 0.3333, 0.1667, 0.3772], ["Ga", 0.5, 0.5, 0.3772], ["Ga", 0.6667, 0.8333, 0.3772], ["Ga", 0.5, 0.0, 0.3772], ["Ga", 0.6667, 0.3333, 0.3772], ["Ga", 0.8333, 0.6667, 0.3772], ["Ga", 0.8333, 0.1667, 0.3772], ["N", 0.1667, 0.6667, 0.3635], ["N", 0.3333, 1.0, 0.3635], ["N", 0.1667, 0.1667, 0.3635], ["N", 0.3333, 0.5, 0.3635], ["N", 0.5, 0.8333, 0.3635], ["N", 0.5, 0.3333, 0.3635], ["N", 0.6667, 0.6667, 0.3635], ["N", 0.8333, 1.0, 0.3635], ["N", 0.6667, 0.1667, 0.3635], ["N", 0.8333, 0.5, 0.3635], ["N", 0.0, 0.8333, 0.3635], ["N", 1.0, 0.3333, 0.3635], ["H", 0.3333, 1.0, 0.3418], ["H", 0.1667, 0.1667, 0.3418], ["H", 0.3333, 0.5, 0.3418], ["H", 0.5, 0.8333, 0.3418], ["H", 0.6667, 0.6667, 0.3418], ["H", 0.6667, 0.1667, 0.3418], ["H", 0.8333, 0.5, 0.3418], ["H", 0.0, 0.8333, 0.3418], ["H", 1.0, 0.3333, 0.3418], ["Ga", 0.0022, 0.5003, 0.9996], ["Ga", 0.1668, 0.8292, 0.9989], ["Ga", 0.0052, 0.0002, 0.9971], ["Ga", 0.1659, 0.3328, 0.0041], ["Ga", 0.3358, 0.6678, 0.0038], ["Ga", 0.3366, 0.1668, 0.0011], ["Ga", 0.501, 0.5015, 0.0005], ["Ga", 0.6623, 0.8292, 0.9983], ["Ga", 0.4994, 0.0041, 0.0007], ["Ga", 0.6687, 0.3353, 0.9989], ["Ga", 0.8362, 0.6729, 0.999], ["Ga", 0.8299, 0.1632, 0.0011], ["N", 0.1656, 0.6644, 0.0144], ["N", 0.3304, 0.9974, 0.0137], ["N", 0.1685, 0.1649, 0.014], ["N", 0.3347, 0.4983, 0.0152], ["N", 0.5028, 0.8391, 0.0143], ["N", 0.5035, 0.3356, 0.0136], ["N", 0.6675, 0.6682, 0.0137], ["N", 0.8345, 0.9966, 0.0117], ["N", 0.6682, 0.1705, 0.014], ["N", 0.8355, 0.5025, 0.0121], ["N", 0.0038, 0.8358, 0.0132], ["N", 0.996, 0.3317, 0.0146], ["Ga", 0.1657, 0.6666, 0.0557], ["Ga", 0.3324, 0.9989, 0.0553], ["Ga", 0.1664, 0.1649, 0.0555], ["Ga", 0.3342, 0.4997, 0.0564], ["Ga", 0.5016, 0.8351, 0.0557], ["Ga", 0.5009, 0.334, 0.0553], ["Ga", 0.6672, 0.6674, 0.0551], ["Ga", 0.8338, 0.9987, 0.0544], ["Ga", 0.6669, 0.1677, 0.0555], ["Ga", 0.8335, 0.5005, 0.0545], ["Ga", 0.0007, 0.834, 0.0547], ["Ga", 0.9987, 0.3335, 0.0559], ["N", 0.0, 0.5, 0.0691], ["N", 0.1667, 0.8333, 0.0691], ["N", 0.0, 0.0, 0.0691], ["N", 0.1667, 0.3333, 0.0691], ["N", 0.3333, 0.6667, 0.0691], ["N", 0.3333, 0.1667, 0.0691], ["N", 0.5, 0.5, 0.0691], ["N", 0.6667, 0.8333, 0.0691], ["N", 0.5, 0.0, 0.0691], ["N", 0.6667, 0.3333, 0.0691], ["N", 0.8333, 0.6667, 0.0691], ["N", 0.8333, 0.1667, 0.0691], ["Ga", 0.0, 0.5, 0.1109], ["Ga", 0.1667, 0.8333, 0.1109], ["Ga", 0.0, 0.0, 0.1109], ["Ga", 0.1667, 0.3333, 0.1109], ["Ga", 0.3333, 0.6667, 0.1109], ["Ga", 0.3333, 0.1667, 0.1109], ["Ga", 0.5, 0.5, 0.1109], ["Ga", 0.6667, 0.8333, 0.1109], ["Ga", 0.5, 0.0, 0.1109], ["Ga", 0.6667, 0.3333, 0.1109], ["Ga", 0.8333, 0.6667, 0.1109], ["Ga", 0.8333, 0.1667, 0.1109], ["N", 0.1667, 0.6667, 0.1246], ["N", 0.3333, 1.0, 0.1246], ["N", 0.1667, 0.1667, 0.1246], ["N", 0.3333, 0.5, 0.1246], ["N", 0.5, 0.8333, 0.1246], ["N", 0.5, 0.3333, 0.1246], ["N", 0.6667, 0.6667, 0.1246], ["N", 0.8333, 1.0, 0.1246], ["N", 0.6667, 0.1667, 0.1246], ["N", 0.8333, 0.5, 0.1246], ["N", 0.0, 0.8333, 0.1246], ["N", 1.0, 0.3333, 0.1246], ["Ga", 0.1667, 0.6667, 0.1663], ["Ga", 0.3333, 1.0, 0.1663], ["Ga", 0.1667, 0.1667, 0.1663], ["Ga", 0.3333, 0.5, 0.1663], ["Ga", 0.5, 0.8333, 0.1663], ["Ga", 0.5, 0.3333, 0.1663], ["Ga", 0.6667, 0.6667, 0.1663], ["Ga", 0.8333, 1.0, 0.1663], ["Ga", 0.6667, 0.1667, 0.1663], ["Ga", 0.8333, 0.5, 0.1663], ["Ga", 0.0, 0.8333, 0.1663], ["Ga", 1.0, 0.3333, 0.1663], ["N", 0.0, 0.5, 0.18], ["N", 0.1667, 0.8333, 0.18], ["N", 0.0, 0.0, 0.18], ["N", 0.1667, 0.3333, 0.18], ["N", 0.3333, 0.6667, 0.18], ["N", 0.3333, 0.1667, 0.18], ["N", 0.5, 0.5, 0.18], ["N", 0.6667, 0.8333, 0.18], ["N", 0.5, 0.0, 0.18], ["N", 0.6667, 0.3333, 0.18], ["N", 0.8333, 0.6667, 0.18], ["N", 0.8333, 0.1667, 0.18], ["Ga", 0.0, 0.5, 0.2218], ["Ga", 0.1667, 0.8333, 0.2218], ["Ga", 0.0, 0.0, 0.2218], ["Ga", 0.1667, 0.3333, 0.2218], ["Ga", 0.3333, 0.6667, 0.2218], ["Ga", 0.3333, 0.1667, 0.2218], ["Ga", 0.5, 0.5, 0.2218], ["Ga", 0.6667, 0.8333, 0.2218], ["Ga", 0.5, 0.0, 0.2218], ["Ga", 0.6667, 0.3333, 0.2218], ["Ga", 0.8333, 0.6667, 0.2218], ["Ga", 0.8333, 0.1667, 0.2218], ["N", 0.1667, 0.6667, 0.2355], ["N", 0.3333, 1.0, 0.2355], ["N", 0.1667, 0.1667, 0.2355], ["N", 0.3333, 0.5, 0.2355], ["N", 0.5, 0.8333, 0.2355], ["N", 0.5, 0.3333, 0.2355], ["N", 0.6667, 0.6667, 0.2355], ["N", 0.8333, 1.0, 0.2355], ["N", 0.6667, 0.1667, 0.2355], ["N", 0.8333, 0.5, 0.2355], ["N", 0.0, 0.8333, 0.2355], ["N", 1.0, 0.3333, 0.2355], ["H", 0.3333, 1.0, 0.2572], ["H", 0.1667, 0.1667, 0.2572], ["H", 0.3333, 0.5, 0.2572], ["H", 0.5, 0.8333, 0.2572], ["H", 0.6667, 0.6667, 0.2572], ["H", 0.6667, 0.1667, 0.2572], ["H", 0.8333, 0.5, 0.2572], ["H", 0.0, 0.8333, 0.2572], ["H", 1.0, 0.3333, 0.2572], ["Er", 0.9128, 0.0456, 0.7754], ["Ti", 0.3111, 0.278, 0.7686], ["O", 0.2687, 0.2557, 0.8069], ["O", 0.2438, 0.8809, 0.7399], ["O", 0.6518, 0.7265, 0.6867], ["O", 0.0397, 0.0064, 0.958], ["O", 0.9424, 0.2469, 0.796], ["O", 0.4697, 0.2463, 0.7774], ["O", 0.1325, 0.3046, 0.9655], ["O", 0.9797, 0.8209, 0.6858], ["O", 0.0271, 0.0027, 0.8706], ["Ti", 0.4651, 0.6417, 0.9397], ["O", 0.9482, 0.4115, 0.7511], ["Ti", 0.4583, 0.4039, 0.8789], ["O", 0.1189, 0.8261, 0.6378], ["O", 0.6222, 0.8147, 0.9595], ["Ti", 0.0651, 0.371, 0.7705], ["O", 0.0134, 0.0242, 0.6377], ["O", 0.835, 0.0252, 0.6884], ["O", 0.3574, 0.1813, 0.9616], ["O", 0.0761, 0.5033, 0.8981], ["O", 0.841, 0.691, 0.9604], ["Er", 0.2475, 0.7623, 0.7773], ["O", 0.3508, 0.682, 0.6382], ["O", 0.7932, 0.0554, 0.8439], ["Ti", 0.5965, 0.9505, 0.8241], ["O", 0.2414, 0.2694, 0.8925], ["Er", 0.683, 0.532, 0.9332], ["Ti", 0.8423, 0.3277, 0.6566], ["O", 0.0264, 0.254, 0.9136], ["Ti", 0.5614, 0.8632, 0.7624], ["Ti", 0.0043, 0.1574, 0.6656], ["Ti", 0.8744, 0.9434, 0.8462], ["O", 0.1566, 0.7648, 0.8993], ["O", 0.7007, 0.9463, 0.7928], ["Ti", 0.8745, 0.5053, 0.7703], ["O", 0.9475, 0.6746, 0.851], ["O", 0.7239, 0.9227, 0.8995], ["Er", 0.2604, 0.4282, 0.8243], ["Ti", 0.9919, 0.6077, 0.8837], ["O", 0.0168, 0.6681, 0.7765], ["O", 0.445, 0.7904, 0.9153], ["O", 0.1129, 0.2427, 0.7583], ["O", 0.7544, 0.0143, 0.74], ["O", 0.8024, 0.4322, 0.8083], ["O", 0.8058, 0.5383, 0.6826], ["Er", 0.6386, 0.9867, 0.9341], ["O", 0.3788, 0.7226, 0.7457], ["O", 0.279, 0.1384, 0.7417], ["O", 0.7615, 0.2959, 0.6923], ["O", 0.0178, 0.4811, 0.9596], ["Ti", 0.6743, 0.3934, 0.7114], ["O", 0.5348, 0.5329, 0.6402], ["Er", 0.1757, 0.5039, 0.6641], ["O", 0.992, 0.4948, 0.6389], ["Ti", 0.7866, 0.892, 0.716], ["Ti", 0.5974, 0.7777, 0.8815], ["O", 0.6399, 0.8457, 0.6357], ["O", 0.3933, 0.4552, 0.7603], ["O", 0.605, 0.1192, 0.8258], ["Ti", 0.9902, 0.3085, 0.9465], ["O", 0.8238, 0.6634, 0.6386], ["O", 0.8831, 0.6251, 0.9093], ["O", 0.8429, 0.4219, 0.8649], ["Ti", 0.983, 0.6868, 0.6665], ["O", 0.1581, 0.7955, 0.9601], ["O", 0.1524, 0.3229, 0.639], ["O", 0.3627, 0.6207, 0.6904], ["O", 0.5541, 0.212, 0.7243], ["O", 0.7006, 0.3241, 0.6369], ["O", 0.8255, 0.1635, 0.9603], ["O", 0.6572, 0.3406, 0.9583], ["O", 0.2911, 0.5072, 0.9209], ["O", 0.3606, 0.4998, 0.8653], ["O", 0.5194, 0.9047, 0.6842], ["O", 0.1244, 0.1144, 0.6851], ["Er", 0.6609, 0.0914, 0.7096], ["O", 0.636, 0.7626, 0.7426], ["Er", 0.0294, 0.8337, 0.9328], ["O", 0.5012, 0.855, 0.8587], ["O", 0.2252, 0.0332, 0.9108], ["Er", 0.8549, 0.2681, 0.835], ["Er", 0.1223, 0.9621, 0.7193], ["O", 0.3413, 0.6546, 0.9656], ["Ti", 0.1723, 0.4023, 0.8886], ["O", 0.2633, 0.9635, 0.6855], ["Er", 0.3099, 0.8007, 0.705], ["Ti", 0.4092, 0.0856, 0.7543], ["Ti", 0.5059, 0.1913, 0.9392], ["Er", 0.2011, 0.1956, 0.9362], ["O", 0.5734, 0.625, 0.9075], ["O", 0.8444, 0.1781, 0.6386], ["O", 0.453, 0.825, 0.7989], ["Ti", 0.175, 0.008, 0.6577], ["O", 0.0036, 0.3122, 0.6811], ["O", 0.3849, 0.2527, 0.8562], ["O", 0.5352, 0.0931, 0.9098], ["O", 0.5135, 0.047, 0.9625], ["O", 0.3348, 0.9855, 0.789], ["O", 0.6222, 0.4833, 0.8577], ["Ti", 0.2148, 0.0902, 0.8747], ["Er", 0.1998, 0.6487, 0.9337], ["Ti", 0.672, 0.5871, 0.6665], ["O", 0.7474, 0.4946, 0.7438], ["O", 0.9449, 0.9539, 0.8126], ["Ti", 0.5149, 0.7621, 0.6629], ["O", 0.9288, 0.9218, 0.7392], ["O", 0.1847, 0.5189, 0.7926], ["Ti", 0.7888, 0.5164, 0.8415], ["O", 0.504, 0.3354, 0.9131], ["O", 0.3154, 0.1307, 0.6366], ["O", 0.114, 0.6522, 0.6849], ["O", 0.0844, 0.3556, 0.8521], ["O", 0.706, 0.7758, 0.8522], ["Er", 0.4754, 0.5823, 0.7232], ["O", 0.5586, 0.4586, 0.6981], ["Er", 0.4204, 0.1494, 0.8194], ["O", 0.5099, 0.5235, 0.9611], ["O", 0.2898, 0.9964, 0.8547], ["O", 0.5197, 0.9931, 0.7471], ["Er", 0.3764, 0.9168, 0.8857]]}, "definitions": "The barrier for holes is the channel's valence edge less the insulator's, and that for electrons is the insulator's conduction edge less the channel's. By our own rule, the glass's valence edge passes over one filled level for every 20 anions, which in oxides usually puts it 0.2 to 0.7 eV under the highest, and with nitrogen can put it further. Its conduction edge passes over up to as many empty levels that are spread over fewer than ten atoms.", "notes_on_the_results": {"known_limit": "Against 12 measured cases on GaN and SiC, ten of this method's conduction edges were within about 0.8 eV, as often high as low. MgO's was about 3 eV too low, and that of an oxide of Al and Ti 1.5 eV too high. So a change in the barrier for electrons between insulators was no better than predicting none. Where our DFT code holds a lanthanide's 4f shell in the core, it uses pslibrary's PAW files with an added f projector. That projector was set by agreement with VASP, so a repeat in VASP isn't wholly independent. "}, "run_times": ["r²SCAN and HSE06 on the channel's crystal in our DFT code (4 atoms): 11 s on 16 vCPUs (Intel Xeon).", "melt, quench and vibrations of the glass with PET-MAD, 6 runs (98 atoms): 1,805 to 2,262 s each on 4 vCPUs (AMD EPYC).", "r²SCAN relaxation of the glass in our DFT code, 6 runs (98 atoms): 134 to 390 s each on 16 vCPUs (AMD EPYC).", "levels of the glass in our DFT code, once with HSE06 and twice with dielectric-dependent PBE0, 6 runs (98 atoms): 237 to 1,114 s each on 16 vCPUs (AMD EPYC, Intel Xeon).", "melt and quench of the insulator on the channel with PET-MAD, 10 runs (289 atoms): 1,018 to 2,048 s each on 16 vCPUs (AMD EPYC).", "r²SCAN relaxation of the stack in our DFT code, 10 runs (379 atoms): 440 to 1,015 s each on 16 vCPUs (AMD EPYC, Intel Xeon)."]}